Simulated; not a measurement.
{"formula": "SrZnOTe", "space_group": "P2_12_12_1", "property": "electric field gradients and quadrupole couplings", "method": {"name": "r²SCAN", "program": "dft", "known_error": "In our tests on 74 crystals, 83 quadrupole couplings of various elements lay typically 10% from the measured ones, and within 25% four times in five, though small ones can be far off."}, "notes": ["The gradients are for atoms at rest. Vzz is the tensor's principal value of largest size. A coupling is the size of eQVzz/h, for the isotope's tabulated quadrupole moment Q (Stone, IAEA, INDC(NDS)-0833, 2021).", "Spin–orbit coupling is left out, which can move the gradients at and beside Te. In our tests it moved some heavy elements' by next to nothing, and Bi's in Bi₂Se₃ by over half.", "The remaining notes are on the crystal's structure and ground state.", "The gap in r²SCAN is typically 20 to 30% too narrow, by our tests.", "With spin–orbit coupling a gap in r²SCAN is usually too narrow, so it needn't be nearer the real one than the gap without."], "caution": "Some of these results are doubtful; see the notes after them.", "structure": {"cell": {"a": 6.244, "b": 7.446, "c": 7.952}, "sites": [["Sr", "4a", 0.0867, -0.0051, 0.3039], ["Zn", "4a", 0.0966, 0.314, 0.5937], ["O", "4a", 0.1051, 0.7645, 0.089], ["Te", "4a", 0.0914, 0.6729, 0.6324]], "relaxed_in": "r²SCAN", "starting_structure": "a calculated one from the Open Quantum Materials Database"}, "values": {"sites": {"Sr": {"Vzz_1e21_V_per_m2": -12.7, "asymmetry": 0.33, "isotope": "87Sr", "quadrupole_coupling_size_MHz": 93.9, "highest_NQR_line_MHz": 15.5}, "Zn": {"Vzz_1e21_V_per_m2": -6.63, "asymmetry": 0.35, "Vzz_axis": "at 27° to its shortest bond (to O)", "isotope": "67Zn", "quadrupole_coupling_size_MHz": 19.6, "highest_NQR_line_MHz": 5.73}, "O": {"Vzz_1e21_V_per_m2": 7.13, "asymmetry": 0.46, "isotope": "17O", "quadrupole_coupling_size_MHz": 4.42, "highest_NQR_line_MHz": 1.28}, "Te": {"Vzz_1e21_V_per_m2": 19.5, "asymmetry": 0.91}}}, "ground_state": {"method": "r²SCAN", "program": "dft", "energy_above_hull_meV_per_atom": 65, "magnetic_order": "none"}, "notes_on_the_results": {"notes": ["Where the asymmetry is near 1, Vzz's sign and axis say little.", "The remaining notes are on the crystal's structure and ground state.", "Another structure of this formula, one from OQMD in space group P6_3mc, lies 53 meV per atom below the crystal."]}, "run_times": {"this_property": ["r²SCAN single point with electric field gradients (16 atoms, 120 k-points): 77 s on 4 vCPUs (Intel Xeon)."]}}